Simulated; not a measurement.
{"material": "P6₃/mmc Cd(0001) on R-3m Bi(0001)", "family": "joints between two conductors", "design": {"substrate": "Bi", "film": "Cd", "fit": 1}, "method": "One abrupt interface between two stoichiometric slabs in vacuum, at 0 K, with the film strained to the substrate. Indices are on the axes of each space group's standard setting. Each crystal was relaxed beforehand in r²SCAN+rVV10 in VASP. The learned potential PET-MAD ranked its faces and endings, and with D3 chose the arrangement, and but for magnetic metals and some other magnets set the film's thinning and inner displacements and each slab's far face, which DFT holds as they are. r²SCAN+rVV10 in our DFT code (PAW, 480 eV, dipole correction) relaxed up to 6 Å on each side of the interface, and the same atoms of each slab alone, for up to three pairs of endings. The values are those of the pair with the highest work of separation less the cost of its two cuts, which is the potential's less what the bare slabs gain in DFT.", "check_against_measurements": {"summary": "The works were compared with published values for 30 pairs. The 6 pairs of solid elements, whose values rest on estimated surface energies, were 0.27 J/m² off (root mean square), but the 24 of a metal on a carbide, nitride or boride, mostly measured as liquid drops and then raised by 28% (the median by which the solid metals' calculated surface energies exceed their liquids' measured surface tensions), were 1.3 J/m² too high on average, and their differences hardly beat predicting none (1.15 against 1.26 J/m²). The work functions of 41 faces, nearly all of elements, were 0.31 eV off, and 0.11 eV too low on average. Works between other compounds, and the distance, are unchecked. About a fifth of the library was added after this comparison: most of its magnets, ordered alloys and semimetals, every crystal of over 24 atoms, and those with Pr, Nd or a noble gas.", "properties": {"work of separation": {"bar": "missed, with an error in a change of 1.18 J/m², against a bar of 0.45 and 1.44 for predicting no change", "least_change_taken_as_resolved": "1.45 J/m²"}, "contact potential": {"bar": "missed, with an error in a change of 0.41 eV, against a bar of 0.30 and 0.82 for predicting no change", "least_change_taken_as_resolved": "0.45 eV"}}}, "warnings": ["Nothing tests how far the two crystals would react in time, or whether this interface could be grown. Other faces, endings or oxygen contents can give very different values."], "caution": "Some of these results are doubtful; see the notes after them.", "substrate": {"formula": "Bi", "space_group": "R-3m", "lattice_lengths_A": [4.524, 4.524, 12.052], "face": "(0001)", "cells_in_the_ending": 1, "outer_planes_before_relaxing": "Bi, Bi at 1.6 Å", "bare_work_function_eV": 4.11}, "film": {"formula": "Cd", "space_group": "P6_3/mmc", "lattice_lengths_A": [2.981, 2.981, 5.549], "face": "(0001)", "cells_in_the_ending": 1, "outer_planes_before_relaxing": "Cd, Cd at 2.8 Å", "note": "The lattice lengths are the unstrained crystal's, and the bare levels the strained film's.", "bare_work_function_eV": 3.83}, "fit": "7 cells of Cd(0001) on 3 of Bi(0001), with [5-4-10] along [10-10], in 53.2 Å² and 53 atoms; the film is strained by −0.7% and −0.7% in the plane and +1.6% along its normal", "values": {"work_of_separation_J_per_m2": 0.59, "shortest_distance_across_A": 3.09, "contact_potential_eV": -0.28}, "standard_errors": {}, "definitions": {"work_of_separation_J_per_m2": "The energy to part the interface into two relaxed slabs, with the film still strained.", "shortest_distance_across_A": "The shortest distance between an atom of the substrate and one of the film.", "contact_potential_eV": "The film's work function less the substrate's, on the bare faces that join."}, "search": ["the learned potential PET-MAD, with D3's dispersion, relaxed 32 placings, and has a work of separation of 0.62 J/m² for this one", "Bi ends, before relaxing and in one cell of its face, in Bi, Bi at 1.6 Å", "Cd ends, before relaxing and in one cell of its face, in Cd, Cd at 2.8 Å"], "other_endings": [], "bonding": "shortest distance across 3.09 Å (Cd–Bi, the film's atom first); contacts within 1.17 times their covalent radii and 0.7 Å of both atoms' shortest: Cd–Bi 3.8 per nm² at 3.09–3.41 Å", "structure": {"cell_A": [[0.0, 7.835, 0.0], [-6.786, -3.918, 0.0], [0.0, 0.0, 38.4]], "symbols": "Bi Bi Bi Bi Bi Bi Bi Bi Bi Bi Bi Bi Bi Bi Bi Bi Bi Bi Cd Cd Cd Cd Cd Cd Cd Cd Cd Cd Cd Cd Cd Cd Cd Cd Cd Cd Cd Cd Cd Cd Cd Cd Cd Cd Cd Cd Cd Cd Cd Cd Cd Cd Cd", "substrate_atoms": 18, "positions_from_the_learned_potential_A": [[-4.53, 2.62, 7.19], [-2.27, 3.92, 8.79], [-2.26, 1.3, 11.34], [-4.53, 2.61, 12.94], [-6.77, 3.91, 15.35], [-2.26, 1.3, 16.89], [-0.01, 2.62, 7.19], [-4.53, 0.01, 8.79], [-4.53, -2.61, 11.34], [-0.0, 2.61, 12.94], [-2.26, 3.94, 15.35], [-4.52, 5.22, 16.99], [-2.27, -1.3, 7.19], [-0.01, 0.01, 8.79], [-0.0, 5.22, 11.34], [-2.27, -1.3, 12.94], [-4.54, -0.01, 15.35], [-6.79, 1.31, 16.98], [-5.1, 0.87, 31.21], [-6.39, -0.25, 28.36], [-5.1, 0.86, 25.6], [-6.4, -0.26, 22.83], [-5.11, 0.84, 19.97], [-2.19, 1.43, 31.21], [-3.49, 0.31, 28.36], [-2.19, 1.42, 25.6], [-3.49, 0.3, 22.83], [-2.2, 1.42, 19.99], [-3.16, -1.37, 31.21], [-4.46, -2.49, 28.36], [-3.16, -1.38, 25.6], [-4.46, -2.5, 22.78], [-3.16, -1.38, 20.01], [-6.07, -1.93, 31.21], [-0.58, 0.87, 28.36], [-6.07, -1.94, 25.6], [-0.58, 0.86, 22.85], [-6.09, -1.93, 20.0], [-0.26, 7.02, 31.21], [-1.55, 5.9, 28.36], [-0.26, 7.02, 25.6], [-1.55, 5.89, 22.85], [-0.26, 7.03, 20.04], [-1.23, 4.23, 31.21], [-2.52, 3.1, 28.36], [-1.22, 4.22, 25.6], [-2.52, 3.1, 22.84], [-1.26, 4.21, 19.99], [-4.13, 3.67, 31.21], [-5.42, 2.55, 28.36], [-4.13, 3.66, 25.6], [-5.43, 2.53, 22.84], [-4.16, 3.63, 19.98]], "relaxed_positions_A": [[-4.53, 2.62, 7.19], [-2.27, 3.92, 8.79], [-2.26, 1.3, 11.34], [-4.53, 2.61, 12.94], [-6.77, 3.91, 15.35], [-2.26, 1.3, 16.89], [-0.01, 2.62, 7.19], [-4.53, 0.01, 8.79], [-4.53, -2.61, 11.34], [-0.0, 2.61, 12.94], [-2.26, 3.94, 15.35], [-4.52, 5.22, 16.99], [-2.27, -1.3, 7.19], [-0.01, 0.01, 8.79], [-0.0, 5.22, 11.34], [-2.27, -1.3, 12.94], [-4.54, -0.01, 15.35], [-6.79, 1.31, 16.98], [-5.1, 0.87, 31.21], [-6.39, -0.25, 28.36], [-5.1, 0.86, 25.6], [-6.4, -0.26, 22.83], [-5.11, 0.84, 19.97], [-2.19, 1.43, 31.21], [-3.49, 0.31, 28.36], [-2.19, 1.42, 25.6], [-3.49, 0.3, 22.83], [-2.2, 1.42, 19.99], [-3.16, -1.37, 31.21], [-4.46, -2.49, 28.36], [-3.16, -1.38, 25.6], [-4.46, -2.5, 22.78], [-3.16, -1.38, 20.01], [-6.07, -1.93, 31.21], [-0.58, 0.87, 28.36], [-6.07, -1.94, 25.6], [-0.58, 0.86, 22.85], [-6.09, -1.93, 20.0], [-0.26, 7.02, 31.21], [-1.55, 5.9, 28.36], [-0.26, 7.02, 25.6], [-1.55, 5.89, 22.85], [-0.26, 7.03, 20.04], [-1.23, 4.23, 31.21], [-2.52, 3.1, 28.36], [-1.22, 4.22, 25.6], [-2.52, 3.1, 22.84], [-1.26, 4.21, 19.99], [-4.13, 3.67, 31.21], [-5.42, 2.55, 28.36], [-4.13, 3.66, 25.6], [-5.43, 2.53, 22.84], [-4.16, 3.63, 19.98]], "largest_force_eV_per_A": 0.064}, "notes_on_the_results": {"warnings": ["Bi has few states at its Fermi level, which its faces, strain or doping can therefore move, and it's calculated without spin–orbit coupling."]}, "run_times": ["structure search with the learned potential PET-MAD and D3 (53 atoms): 60 s on 16 vCPUs (AMD EPYC).", "r²SCAN+rVV10 relaxation of a slab in our DFT code, 3 runs (18 to 53 atoms): 28 to 92 s each on 16 vCPUs (AMD EPYC, Intel Xeon).", "r²SCAN+rVV10 single point of a slab in our DFT code (53 atoms): 263 s on 60 vCPUs (Intel Xeon).", "r²SCAN+rVV10 single point of a slab in our DFT code, 2 runs (18 to 35 atoms): 51 to 119 s each on 16 vCPUs (AMD EPYC)."]}